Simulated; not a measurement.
{"formula": "CdSnAs2", "space_group": "I-42d", "property": "core-level binding energy in X-ray photoemission", "of": {"line": "Sn 3d5/2"}, "method": {"name": "HSE06 without the valence electrons' spin–orbit coupling, with a core electron taken out of one atom in a supercell of 64 atoms, and the valence electrons relaxed (ΔSCF)", "program": "The DFT code for the core holes in HSE06, with its own PAW data, and the DFT code for the rest", "known_error": "In our tests without moments, this calculation in HSE06 put 15 measured lines of elements past Ti too low by 0.4 to 2.8 eV, so only differences between one element's crystals should be set against measurements. None of those tests took the electron out of a crystal that is treated as having no gap, as is done here."}, "notes": ["The energies are the calculation's own, with no measured line to set their scale. In the supercell, the DFT code's search for a lower state of the electrons was off. Satellites, vibrations and surfaces are left out."], "caution": "The crystal's structure or ground state is in some doubt; see the notes after the results.", "structure": {"cell": {"a": 6.116, "c": 11.964}, "sites": [["Cd", "4a", 0, 0, 0], ["Sn", "4b", 0, 0, 0.5], ["As", "8d", 0.2541, 0.25, 0.125]], "relaxed_in": "r²SCAN+rVV10", "starting_structure": "a calculated one from the Materials Project"}, "values": {"binding_energy_from_the_fermi_level_eV": 482.87, "counted_from": "the Fermi level"}, "ground_state": {"method": "r²SCAN+rVV10", "program": "dft", "energy_above_hull_meV_per_atom": 0, "magnetic_order": "none"}, "notes_on_the_results": {"notes": ["The same calculation in plain r²SCAN gives 485.35 eV. Part of that difference is the core's own, and alike in all of the element's crystals.", "In rigid bands the hole's electron would lie 1.00 eV above the Fermi level on average, so it was taken out of the supercell. The charged supercell's potential is aligned by the far atoms, with no other correction for its images. The crystal may not screen that charge fully, which would leave the energy a little too low. We haven't tested the supercell's size in HSE06. In HSE06 its levels on this calculation's k-points leave a gap of 0.3 eV. The Fermi level's place within it is set by the smearing, so an energy that is counted from it is uncertain by up to that much.", "With the hole, the DFT code held the valence electrons' net moment at zero.", "The remaining notes are on the crystal's structure and ground state.", "The ground state's bands, in r²SCAN+rVV10, touch or overlap only slightly, and that functional can close a real gap."]}, "run_times": {"this_property": ["HSE06 single point (8 atoms, 128 k-points): 61 s on 16 vCPUs (Intel Xeon).", "r²SCAN+rVV10 single point (8 atoms, 128 k-points): 7 s on 4 vCPUs (AMD EPYC).", "r²SCAN single point (8 atoms, 128 k-points): 6 s on 4 vCPUs (AMD EPYC).", "HSE06 ΔSCF core-level binding energy from a ground state and a spin-polarised core-hole run (64 atoms, 16 k-points): 6.5 min on 16 vCPUs (AMD EPYC).", "r²SCAN ΔSCF core-level binding energy from a ground state and a spin-polarised core-hole run (64 atoms, 16 k-points): 12 min on 16 vCPUs (Intel Xeon).", "Together these used 5.2 vCPU-hours."]}}